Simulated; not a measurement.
{"formula": "MoTe2", "space_group": "P-6m2", "property": "orbital make-up of the electronic states", "method": {"name": "r²SCAN+rVV10, with Löwdin's projections of the states", "program": "our DFT code", "known_error": "In our tests on 61 crystals, our DFT code and VASP agreed within 0.05 eV on a centre and 1 point on a share nine times in ten, but another choice of orbitals often changes a share by 10 to 60% of itself, and typically moves a centre by 0.1 eV, or by 0.3 for an early metal's d and 0.7 for a metal's p."}, "notes": ["Our DFT code projects the states on free atoms' orbitals, made orthogonal by Löwdin's method, and our own script averages over energy, so counts and shares are approximate.", "A shell's centre is the mean energy of the middle 80% of its filled states, over all its element's atoms, and its marks are the means around their 10% and 90% points. Its count includes its share of the bonds, so a formally empty shell has one too.", "Energies are from the valence-band top, and states are counted down to −17 eV. A shell may have gaps between its marks, so its centre is a mean and needn't be a level. Weight in a distant band can pull a mark far out, and the centre too.", "The shares of the highest filled and the lowest empty state are means over any states that are degenerate with them. Those within 0.3 eV can differ, since a flatter band nearby can outweigh that state.", "The rest of the states lies in shells that aren't named, such as most elements' outer s, or in no orbital, as between the atoms. Most metals' empty p shells aren't projected on, so their neighbours' counts and shares take in part of that weight.", "These states are calculated without spin–orbit coupling, which would split Te 5p.", "The remaining notes are on the crystal's structure and ground state.", "Without spin–orbit coupling, a narrow gap in r²SCAN+rVV10 of a compound of Sb, Te, Hg or Tl can be too wide as well as too narrow."], "structure": {"cell": {"a": 3.547, "c": 28.715}, "sites": [["Mo", "1a", 0, 0, 0], ["Mo", "1d", "1/3", "2/3", 0.5], ["Mo", "2g", 0, 0, 0.2523], ["Te", "2g", 0, 0, 0.4376], ["Te", "2h", "1/3", "2/3", 0.0624], ["Te", "2i", "2/3", "1/3", 0.1899], ["Te", "2i", "2/3", "1/3", 0.3147]], "relaxed_in": "r²SCAN+rVV10", "starting_structure": "a calculated one from the Open Quantum Materials Database"}, "values": {"filled_shells": {"Mo 4d": {"electrons_per_atom": 5.4, "centre_eV": -2.31, "lower_mark_eV": -6.1, "upper_mark_eV": -0.5}, "Te 5s": {"electrons_per_atom": 1.8, "centre_eV": -11.34, "lower_mark_eV": -12.4, "upper_mark_eV": -7.0}, "Te 5p": {"electrons_per_atom": 4.1, "centre_eV": -3.08, "lower_mark_eV": -5.2, "upper_mark_eV": -1.0}}, "shares_within_0.3_eV_of_the_valence_band_top_percent": {"Mo 4d": 65, "Te 5p": 30, "Te 5s": 2, "the rest": 2}, "shares_within_0.3_eV_of_the_conduction_band_bottom_percent": {"Mo 4d": 71, "Te 5p": 23, "Te 5s": 2, "the rest": 5}, "shares_of_the_highest_filled_state_percent": {"Mo 4d": 66, "Te 5p": 26, "Te 5s": 5, "the rest": 2}, "shares_of_the_lowest_empty_state_percent": {"Mo 4d": 61, "Te 5p": 31, "Te 5s": 3, "the rest": 5}}, "ground_state": {"method": "r²SCAN+rVV10", "program": "our DFT code", "energy_above_hull_meV_per_atom": 8, "magnetic_order": "none"}, "notes_on_the_results": {"notes": ["The remaining notes are on the crystal's structure and ground state.", "The crystal lies 8 meV per atom above another structure of this formula, a measured one (COD 9009147) in space group P6_3/mmc."]}, "run_times": {"this_property": ["Our DFT code, r²SCAN+rVV10 single point with density of states (12 atoms, 300 k-points, 972-point k-mesh for the density of states): 38 s on 16 vCPUs (AMD EPYC)."]}}